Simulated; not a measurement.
{"step": "CH3CH2OH* → CH2CH2OH* + H*", "covered_by": "PF3*, 3 in the cell, or 2.9 a nm²", "face": "Ir(111)", "about": "Part of a network of reactions for the thermal atomic layer deposition of Ir on itself. The slab was cut from the crystal at rev-vdW-DF2's lattice (a = 3.859 Å), and is 11.1 Å thick, with its lowest 67% of atoms held. In rev-vdW-DF2's tests of this slab with Cl, CO and an adatom, a finer k-mesh than the energies' moved an energy of adsorption by up to 0.02 eV (1.0%), a wider cell (where the site was the same) by 0.05 eV (2.3%), and more held layers by 0.06 eV (2.9%), where the percentages are of those energies' mean size.", "method": "Plane-wave PAW DFT in our DFT code. rev-vdW-DF2 made the structures and vibrations, from starts that learned potentials proposed, and r²SCAN+rVV10, optB88-vdW and RPBE are single points on those structures. optB88-vdW is close kin to rev-vdW-DF2, so their agreement shows little. RPBE has no dispersion, so it binds large fragments too weakly, to the slab and to each other. A star marks what is adsorbed. Energies are electronic, with no zero-point energy unless they say so. PET-MAD ran with D3 dispersion. The slab is Ir96, with its lowest 64 atoms held, in a cell of 1.03 nm² by 27.5 Å, with a dipole correction. Its k-mesh is 2×2 shifted for structures and 3×3 shifted for energies, which are extrapolated from a Gaussian smearing of 0.2 eV. Each energy had a search for lower electronic states. rev-vdW-DF2's also tested for a magnet, and the other methods have spin only where it found one. In a bond or a structure the slab's atoms are marked (s) and the layer's (l), and z is from the slab's highest atom under the layer alone. Atoms count as bonded within 1.22 times the sum of their covalent radii plus 0.1 Å, and hollows of different stacking aren't told apart. Wavenumbers are with the slab held still, so by the reduced mass the stretch of a bond to one of its atoms is too low, by up to about half where that atom is much the lighter. The layer is held still too, so the stretch of a heavy atom's bond to one of its light atoms can be several times too low. The layer's copies are spectators, and whatever the equation names is added to them. Every structure has that same count, which stay whole on the slab but are arranged anew, and its energy is taken against the layer alone, as its own search arranged it, which needn't be the lowest way. What is added can squeeze the spectators into the rest of a small cell, which can cost more than on a wide face at this coverage. Only a metal atom that is added, bare or in a complex, may bond to spectators, and not if one of its ligands is their like. Any other bond to one counts as another species, and so as another step. Whether such a layer would form, or last at a process's temperature, isn't tested here. Each reactant and product is at its lowest found, in a cell of its own with the whole layer.", "the_layer_alone_in_rev-vdW-DF2": {"copies_by_their_bonds": {"P to 1 Ir": 3}}, "search": "The learned potential PET-MAD began 18 scans and 40 guesses with the bonds half made, tried tops in 64 further arrangements of the spectators, and refined the lowest. DFT tried 3 of its lowest paths, and a lower one may exist. Moves between sites, of the spectators too, are taken to be faster than the step.", "known_errors": ["Against 15 barriers of small molecules on Ru, Rh, Ir and NiAl, derived from measurements (three are those of functionals that match molecular beams, one of them RPBE), the mean absolute error was 0.41 eV (46% of the mean size) in rev-vdW-DF2, 0.50 (55%) in r²SCAN+rVV10, 0.35 (39%) in optB88-vdW and 0.16 (18%) in RPBE. On average rev-vdW-DF2 put the 7 from the gas 0.56 eV (77%) too low, the 5 splittings on the surface 0.29 eV (31%) too low and the 3 recombinations 0.28 eV (22%) too high. In rev-vdW-DF2, 29 differences between them of over 0.2 eV (0.87 on average) were 58% off, and 86% had the right sign. So rev-vdW-DF2 missed our pass mark (0.2 eV and 25%, with differences under 50% off and 85% right in sign). RPBE met it. Trends between faces are barely tested. No measured case had a halogen, a precursor or a large ligand, or was on Mo or a silicide.", "That check is of clean faces. Among spectators only two values were checked, water's binding among O on Ru and CO's barrier to burning among O on Rh (with 0.44 of a layer, against the measured 0.5), and the mean absolute error was 0.18 eV (20% of the mean size) in rev-vdW-DF2, 0.33 (37%) in r²SCAN+rVV10, 0.18 (21%) in optB88-vdW and 0.27 (30%) in RPBE. These are too few for a pass.", "A lower arrangement may exist. A fragment that is no step's reactant has seldom had such a start.", "Of 161 random states and tops on covered faces, a search twice as long from another seed found one lower by over 0.1 eV for 29 (18%), by 1.12 eV at most, and only a higher one for 25. It found one for 1 of the 2 that had none.", "In 14 random cases with no spin in the narrower cells, VASP's r²SCAN+rVV10 gave the saddles' heights over their two ends within 0.008 eV of this program's on average (1.0% of their mean size), and 0.04 eV at worst."], "outcome": "The top is a saddle that was converged on DFT's forces, with a negative curvature along its mode. DFT relaxations from its two sides gave the structures before and after it. Those could stop at 0.05 eV/Å, so either may be a shelf and no true minimum.", "top_above_the_reactants_eV": {"covered": {"rev-vdW-DF2": 0.64, "r²SCAN+rVV10": 0.58, "optB88-vdW": 0.74, "RPBE": 1.07, "range": "0.49 eV, 65% of their mean size (0.16 eV without RPBE)"}, "clean": {"rev-vdW-DF2": 0.63, "r²SCAN+rVV10": 0.55, "optB88-vdW": 0.74, "RPBE": 0.9}}, "top_above_the_free_molecule_eV": {"covered": {"rev-vdW-DF2": -0.2, "r²SCAN+rVV10": -0.44, "optB88-vdW": -0.19, "RPBE": 1.04, "range": "1.48 eV, 317% of their mean size (0.25 eV without RPBE)", "signs": "differ, but only by RPBE's"}, "clean": {"rev-vdW-DF2": -0.16, "r²SCAN+rVV10": -0.45, "optB88-vdW": -0.08, "RPBE": 0.93}}, "top_above_the_products_eV": {"covered": {"rev-vdW-DF2": 0.79, "r²SCAN+rVV10": 0.87, "optB88-vdW": 0.84, "RPBE": 0.72, "range": "0.15 eV, 19% of their mean size (0.08 eV without RPBE)"}, "clean": {"rev-vdW-DF2": 0.86, "r²SCAN+rVV10": 0.91, "optB88-vdW": 0.91, "RPBE": 0.83}}, "reaction_energy_eV": {"covered": {"rev-vdW-DF2": -0.15, "r²SCAN+rVV10": -0.28, "optB88-vdW": -0.1, "RPBE": 0.35, "range": "0.63 eV, 286% of their mean size (0.18 eV without RPBE)", "signs": "differ, but only by RPBE's"}, "clean": {"rev-vdW-DF2": -0.23, "r²SCAN+rVV10": -0.36, "optB88-vdW": -0.16, "RPBE": 0.07}}, "rise_of_the_top_from_the_clean_face_eV": {"rev-vdW-DF2": -0.04, "r²SCAN+rVV10": 0.01, "optB88-vdW": -0.11, "RPBE": 0.11, "range": "0.22 eV, of values near zero (0.12 eV without RPBE)", "signs": "differ, but only by RPBE's"}, "rates": {"about": "By transition-state theory, at kT/h over the highest in free energy of the top and the two sides, with no tunnelling, diffusion or count of equivalent paths. Where two fragments meet, a constant is per site, and is to be multiplied by both coverages. The adsorbate's atoms vibrate harmonically on a rigid slab, with imaginary modes and those under 50 cm⁻¹ raised to that, which understates the entropy of what is loosely bound. They leave out the layer's own vibrations and the entropy of its arrangements.", "°C": [200, 300, 400], "forward": {"rev-vdW-DF2_zero_point_change_to_the_top_eV": -0.14, "rev-vdW-DF2_prefactor_over_the_top_at_300_°C_per_s": "3.5e+11", "log10_rate_constant_per_s": {"rev-vdW-DF2": [6.1, 7.1, 7.8], "r²SCAN+rVV10": [6.8, 7.6, 8.2], "optB88-vdW": [5.1, 6.3, 7.1], "RPBE": [1.6, 3.4, 4.6], "range": [5.2, 4.2, 3.6], "range_without_RPBE": [1.7, 1.3, 1.1]}}, "backward": {"rev-vdW-DF2_zero_point_change_to_the_top_eV": -0.03, "rev-vdW-DF2_prefactor_over_the_top_at_300_°C_per_s": "1.0e+13", "log10_rate_constant_per_s": {"rev-vdW-DF2": [4.8, 6.3, 7.3], "r²SCAN+rVV10": [4.0, 5.6, 6.8], "optB88-vdW": [4.3, 5.9, 7.0], "RPBE": [5.6, 6.9, 7.8], "range": [1.6, 1.3, 1.0], "range_without_RPBE": [0.8, 0.7, 0.5]}}, "from_the_gas": {"about": "Of an ideal gas that is trapped at every collision, and then either leaves or takes this step, on 15 sites a nm². It assumes a free way to where the path begins, which may be a ready hole in the layer, so the real chance may be orders of magnitude lower.", "collisions_per_site_and_s_at_10_Pa": [12000.0, 11000.0, 10000.0], "log10_chance_per_collision_if_the_way_in_is_free": {"rev-vdW-DF2": [-2.3, -2.7, -2.9], "r²SCAN+rVV10": [-0.2, -0.7, -1.2], "optB88-vdW": [-2.3, -2.7, -3.0], "RPBE": [-15.5, -13.6, -12.2], "range": [15.3, 12.9, 11.0], "range_without_RPBE": [2.1, 2.0, 1.8]}}}, "in_rev-vdW-DF2": {"apart": {"CH3CH2OH*": "O to 1 Ir", "CH2CH2OH*": "C to 1 Ir; O to 1 Ir", "H*": "H to 1 Ir"}, "along_the_path": {"before": {"eV_against_the_top_on_the_structures_mesh": -0.62, "parting_C1–H4_Å": 1.1, "bonded": "O to 1 Ir"}, "top": {"eV_against_the_top_on_the_structures_mesh": 0.0, "parting_C1–H4_Å": 1.47, "bonded": "C to 1 Ir; H to 1 Ir; O to 1 Ir"}, "after": {"eV_against_the_top_on_the_structures_mesh": -0.68, "parting_C1–H4_Å": 3.43, "bonded": "C to 1 Ir; H to 3 Ir; O to 1 Ir"}}, "at_the_top": {"bonds_to_the_slab_Å": {"C1–Ir(s)": [2.29], "H4–Ir(s)": [1.65], "O8–Ir(s)": [2.27]}, "own_bonds_Å": {"C1–H2": 1.1, "C1–H3": 1.11, "C1–C5": 1.51, "C5–H6": 1.1, "C5–H7": 1.1, "C5–O8": 1.45, "O8–H9": 0.98}, "bader_charge_e": 0.15, "bader_charges_e": {"C1": -0.13, "H2": 0.06, "H3": 0.05, "H4": 0.06, "C5": 0.46, "H6": 0.04, "H7": 0.06, "O8": -1.03, "H9": 0.58}, "work_function_eV": {"the_layer_alone": 5.55, "with_it": 4.82}, "wavenumbers_cm-1": "797i 105 139 144 219 275 364 408 485 572 746 903 908 1026 1070 1171 1214 1306 1355 1386 1416 1931 2911 2927 2986 3006 3520", "to_the_nearest_spectators_Å": ["H9–F(l) 2.26", "H7–F(l) 2.50", "O8–P(l) 3.11"], "structure_Å": "C1 0.00 0.00 2.21; H2 0.08 -1.09 2.27; H3 0.81 0.39 2.85; H4 0.69 0.89 1.27; C5 -1.31 0.54 2.72; H6 -1.42 0.33 3.80; H7 -1.40 1.62 2.55; O8 -2.47 -0.03 2.06; H9 -2.48 -1.00 2.21; Ir(s) 0.10 0.14 -0.08; Ir(s) -2.63 0.14 -0.19; F(l) -2.44 -3.15 2.91; F(l) -2.83 3.63 2.98; P(l) -5.58 0.17 2.15"}}, "doubts": ["The barrier to getting through the layer from the gas has no estimate here, and may be what limits this step."], "run_times": ["a search for a fragment's layers with the learned potential PET-MAD (128 atoms): 2,328 s on 16 vCPUs (AMD EPYC).", "anneals by molecular dynamics, and relaxations with a learned potential, and not DFT (108 atoms): 124 s on one shared H100.", "relaxations with a learned potential, and not DFT (108 atoms): 2 s on one shared H100.", "rev-vdW-DF2 relaxation of a slab in our DFT code, 5 runs (108 atoms): 72 to 340 s each on 16 vCPUs (AMD EPYC, Intel Xeon).", "rev-vdW-DF2 single point on a slab in our DFT code, with a search for lower electronic states, 3 runs (108 to 117 atoms): 36 to 527 s each on 16 vCPUs (AMD EPYC).", "a search for a fragment's poses with the learned potential PET-MAD (105 atoms): 680 s on 16 vCPUs (AMD EPYC).", "a search for a step's saddles with the learned potential PET-MAD, 2 runs (105 to 117 atoms): 1,143 to 1,557 s each on 16 vCPUs (AMD EPYC, Intel Xeon).", "a search for a fragment's poses among spectators with the learned potential PET-MAD (117 atoms): 676 s on 16 vCPUs (AMD EPYC).", "rev-vdW-DF2 search for a saddle and its ends in our DFT code, with the learned potential PET-MAD choosing the steps (117 atoms): 1,201 s on 16 vCPUs (AMD EPYC).", "r²SCAN+rVV10 single point on a slab in our DFT code, with a search for lower electronic states, 2 runs (108 to 117 atoms): 253 to 325 s each on 16 vCPUs (AMD EPYC).", "optB88-vdW single point on a slab in our DFT code, with a search for lower electronic states, 2 runs (108 to 117 atoms): 64 to 244 s each on 16 vCPUs (AMD EPYC, Intel Xeon).", "RPBE single point on a slab in our DFT code, with a search for lower electronic states, 2 runs (108 to 117 atoms): 71 to 177 s each on 16 vCPUs (AMD EPYC, Intel Xeon).", "rev-vdW-DF2 force constants of an adsorbate by finite differences in our DFT code, 2 runs (117 atoms): 925 to 1,414 s each on 16 vCPUs (Intel Xeon)."]}